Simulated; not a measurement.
{"formula": "SnNb4Se8", "space_group": "C2/m", "property": "optical response and colour of a metal", "method": {"name": "r²SCAN+rVV10", "program": "dft", "known_error": "In our tests on 21 metals, its reflectance near 633 nm missed the measured one by 4 percentage points in the median, but by 19 to 28 in copper, TiN and AuAl₂, and in an earlier test by 38 in VN."}, "notes": ["The spectrum is that of independent particles, without local fields or spin–orbit coupling. The free electrons' damping isn't calculated, but taken as 0.1 eV. The transitions between bands are smeared by 0.1 eV, and their lifetimes, which would smooth peaks and dips, are left out.", "A reflectance is a flat surface's at normal incidence, and the colour is that of its mirror reflection in daylight. They and ε are means over polarisations. The film is free-standing and has that mean ε, and the sunlight is AM1.5G. The sphere is far smaller than the wavelength, and a value for a range is a mean over photon energy.", "Local fields would change ε most for light polarised perpendicular to its layers.", "The lowest plasmon is taken as the first energy at which ε₁ rises through zero with an ε₂ under 2, or under 5 if that zero is sharp. The strongest peak of energy loss can lie far higher. Over 8 eV ε₁ often grazes zero, so the plasmon can be many eV wide, and another zero could have counted. Its energy hasn't been tested against measurement."], "values": {"unscreened_plasma_energy_of_free_electrons_eV": 1.94, "least_unscreened_plasma_energy_over_polarisations_eV": 0.74, "polarisation_of_plasmon_and_onset": "in the direction in which the crystal conducts best", "lowest_plasmon_eV": 20.17, "interband_onset_eV": null, "reflectance_percent": {"450 nm": 45, "550 nm": 41, "633 nm": 38, "650 nm": 37}, "permittivity_at_633_nm": {"ε1": 16, "ε2": 6.4}, "interband_ε2": {"0.5 eV": 8.0, "0.75 eV": 6.4, "1 eV": 3.4, "1.25 eV": 4.4, "1.5 eV": 5.5, "2 eV": 7.1, "3 eV": 13, "5 eV": 12}, "colour_CIELAB": {"L*": 70, "a*": -1, "b*": -4, "C*": 4}, "sunlight_absorbed_by_an_opaque_piece_percent": 63, "daylight_through_a_10_nm_film_percent": 33, "width_of_hyperbolic_range_eV": 0.11, "absorption_of_a_small_sphere_in_water_um2_per_um3": {"400 to 700 nm": 7.9, "700 to 1350 nm": 2.9}, "mean_interband_ε2_from_800_to_2500_nm": 5.2}, "structure": {"cell": {"a": 28.335, "b": 3.503, "c": 6.035, "beta": 102.27}, "sites": [["Sn", "2a", 0, 0, 0], ["Nb", "4i", 0.137, 0, 0.1265], ["Nb", "4i", 0.3631, 0, 0.3518], ["Se", "4i", 0.0752, 0, 0.7363], ["Se", "4i", 0.1969, 0, 0.8632], ["Se", "4i", 0.3053, 0, 0.6369], ["Se", "4i", 0.4221, 0, 0.7505]], "relaxed_in": "r²SCAN+rVV10", "starting_structure": "a calculated one, made by putting other elements into a structure from the Materials Project or the Crystallography Open Database and relaxing it with the learned potential PET-OMat"}, "ground_state": {"method": "r²SCAN+rVV10", "program": "dft", "energy_above_hull_meV_per_atom": 24, "magnetic_order": "none"}, "notes_on_the_results": {"notes": ["The free electrons' plasma energy is 1.94 eV (2.8 along c, 1.8 along b and 0.7 perpendicular to the bc plane). The plasmon is given for light polarised in the direction in which the crystal conducts best. That polarisation's ε₁ first rises through zero at 0.76 eV, but with an ε₂ of 3.9 that is too damped to count as a plasmon. With such a loss a zero counts only if its width is under a fifth of its energy, and this one's width is 0.18 eV, which depends on the assumed damping. The lowest zero that is sharp, or has little loss, is the plasmon at 20.17 eV.", "Up to 8 eV, the mean ε₂ of the transitions between bands has local peaks of 17 at 2.7 eV and 14 at 4.5 eV. For light polarised in the direction in which the crystal conducts best, the ε₂ of the transitions between bands is already over 1 at 0.3 eV, the lowest energy that is looked at, so no onset is given. A clear window, in which it stays under 1 just above the plasmon, is looked for only where the plasmon lies under 5 eV.", "At 633 nm, depending on the polarisation, the reflectance runs from 36 to 39%, a contrast of 3 points.", "Between 0.5 and 5 eV, a small sphere of it in water absorbs with its most prominent peak at 0.75 eV, where its cross-section for each volume is 11 μm² per μm³ and ε is −2.4 + 4.5i for the polarisation that absorbs most. By 5 eV that cross-section has risen further, to 40. The sphere's plasmon needs ε₁ near −3.5 and a small ε₂.", "From 0.53 eV to 0.64 eV the crystal is hyperbolic: ε₁ is negative for one polarisation and positive for another, and in both larger in size than ε₂. The loss matters least at 0.57 eV, where ε is −11 + 7.5i along c and 12 + 8.2i perpendicular to the bc plane. Its lower end is set by the positive ε₁, and just beyond it ε is 8.3 + 8.7i perpendicular to the bc plane. Its upper end is set by the negative ε₁, and just beyond it ε is −5.6 + 5.9i at 3° from c."]}, "run_times": {"this_property": ["r²SCAN+rVV10 single point with independent-particle optics (13 atoms, 192 k-points, 96-point k-mesh for the optics, 201 bands, k·p interpolation between the k-points): 62 s on 16 vCPUs (AMD EPYC)."]}}